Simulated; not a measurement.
{"formula": "Ba2CaBiO5", "space_group": "Cmc2_1", "property": "band gap", "method": {"name": "HSE06, without phonons or spin–orbit coupling, but for the values that name the coupling", "program": "dft", "known_error": "In our tests HSE06 closed several narrow gaps, of up to 0.3 eV, and an optical one of 0.75 eV. A zero can also be false where the real crystal has a lower symmetry."}, "notes": ["The calculation keeps the crystal's symmetry, so it could miss a gap that needs orbitals or charges to order, or atoms to pair."], "caution": "The crystal's structure or ground state is in some doubt; see the notes after the results.", "structure": {"cell": {"a": 3.8, "b": 14.558, "c": 11.362}, "sites": [["Ba", "4a", 0, 0.1104, 0], ["Ba", "4a", 0, 0.1479, 0.4017], ["Ca", "4a", 0, 0.222, 0.6765], ["Bi", "4a", 0, 0.4682, 0.2284], ["O", "4a", 0, 0.0558, 0.6451], ["O", "4a", 0, 0.279, 0.0405], ["O", "4a", 0, 0.3234, 0.3054], ["O", "4a", 0, 0.3808, 0.689], ["O", "4a", 0, 0.4916, 0.9042]], "relaxed_in": "r²SCAN", "starting_structure": "a calculated one from the Alexandria database"}, "values": {"band_gap_eV": 0.0, "band_gap_with_spin_orbit_eV": 0.0}, "ground_state": {"method": "r²SCAN", "program": "dft", "energy_above_hull_meV_per_atom": 113, "band_gap_eV": 0.0, "band_gap_with_spin_orbit_eV": 0.0, "magnetic_order": "none"}, "notes_on_the_results": {"notes": ["When HSE06 is made self-consistent with spin–orbit coupling, there is still no gap.", "The remaining notes are on the crystal's structure and ground state.", "By the formula's charges, its Bi has a partly filled s shell, so in the real crystal those ions may split into two valences and open a gap. In our tests BaBiO₃, SrBiO₃ and BiO₂ were metals with one Bi site, but had gaps in lower forms with two."]}, "run_times": {"this_property": ["HSE06 single point with band energies (18 atoms, 81 k-points, bands at 8 k-points): 3.0 min on 16 vCPUs (Intel Xeon).", "r²SCAN+SOC single point with band energies (18 atoms, 96 k-points, with a search for the band edges over many further k-points): 1.8 min on 16 vCPUs (Intel Xeon).", "HSE06+SOC single point with band energies (18 atoms, 81 k-points, bands at 3 k-points): 9.1 min on 32 vCPUs (Intel Xeon).", "Together these used 6.1 vCPU-hours."]}}